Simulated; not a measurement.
{"property": "core-level binding energies and their shifts (XPS)", "surface": "bare NiSi(010), in the setting Pnma, whose b is the shortest axis", "species": "SiCl4 (silicon tetrachloride), adsorbed whole. 2 of its Cl are each bonded to 1 Ni of the surface; its Si is bonded to 1 Si of the surface; 1 of its Cl is bonded to 1 Si of the surface.", "structure_from": "r²SCAN+rVV10 in our DFT code relaxed it, after a search with a learned potential. It's the lowest structure found in which the adsorbate stays whole, but the search also met a lower product of a reaction. In that functional it lies at -1.40 eV from the clean slab and the free adsorbate.", "series": ["Core levels after adsorption of the chlorosilanes on bare NiSi(010), in the setting Pnma, whose b is the shortest axis, changing the number of Cl", "Core levels after adsorption of the methylchlorosilanes on bare NiSi(010), in the setting Pnma, whose b is the shortest axis, changing the number of Cl", "Core levels after adsorption of the compounds SiX4 on bare NiSi(010), in the setting Pnma, whose b is the shortest axis, changing the ligands", "Core levels after adsorption of the compounds MCl4 on bare NiSi(010), in the setting Pnma, whose b is the shortest axis, changing the central atom M", "Core levels after adsorption of SiCl4 on bare silicides and aluminides, changing the compound"], "slab": "The slab was cut from the bulk crystal, with 5 atomic layers. The lowest 2 are held at the bulk's places. Here its cell has 40 Ni, 41 Si and 4 Cl in all, on 1.13 nm², which makes 0.89 of the added species per nm². This five-layer slab takes a (1×2) distortion of up to 0.5 Å, which is calculated and not a measured one, and an adsorbate can change it. The clean face is metastable, as a rearranged form of a slab of 80 atoms lies about 0.1 eV lower in r²SCAN+rVV10.", "definition": "A binding energy is the energy that takes one electron out of that atom's core shell, with the other electrons relaxed and the nuclei held, as in the main line of an X-ray photoelectron spectrum (XPS). It counts from the Fermi level. For a shift from a gas, the clean face's work function is added. A shift is this line less the other, so that a positive one is a higher binding energy. Its initial-state part is the change in the depth of the shell's Kohn–Sham level without a hole, and its final-state part is the rest, which is negative where the hole is better screened. Satellites, multiplets and vibrations are left out.", "method": "Plane-wave PAW DFT in VASP 6.6.1, in r²SCAN, RPBE and PBEsol, all on that one structure, with a cutoff of 450 eV, real-space projectors, Gaussian smearing of 0.15 eV, a shifted 3×3 mesh, and the Coulomb kernel cut off across the vacuum. The PAW files are Ni, Si_GW and Cl_GW. Each energy is the difference of two self-consistent total energies, with and without the hole (ΔSCF). The hole is spherical and has no spin, and the rest of the core is frozen. The runs have no spin. The electron goes to the Fermi level. Our own classical correction, for a charge and its mirror image with the calculated dipole, takes out the repulsion of the hole's periodic images. Charges are Bader's, from critic2, and count the hole's own. They're only a rough guide to a shift, since a hole makes its atom's basin swell, and the border between two atoms of one element moves easily. So a species' gain of Bader electrons overstates what the hole draws from the slab, most of all where its atom is bonded to the surface. A bond here is a distance within about 0.4 Å of the sum of two covalent radii.", "scale": "The calculation gives only differences, so each functional is made to match one measured line of each element, which no shift depends on: Si 2p3/2 at 107.1 eV in SiH4 gas (our estimate from the 107.3 eV that Ozaki et al., 2016 give for Si 2p, which we take for the doublet's centre); Cl 2p3/2 at 207.39 eV in HCl gas (as given by Beach, 1985); Ni 2p3/2 at 852.8 eV from the Fermi level in NiAl (as given by Hsu et al., 1988).", "known_errors": "Our lab check was on faces of metals, clean and with atoms or small molecules. r²SCAN missed 19 measured shifts of the substrate's own top atoms by 0.07 eV on average, or 20% of their mean size (RPBE by 0.06 eV and PBEsol by 0.06 eV), and by 0.1 at most, and had the right sign in 15 of the 15 of 0.2 eV or more. It missed 34 binding energies by 0.20 eV on average, or 0.05% (RPBE by 0.26 eV and PBEsol by 0.27 eV), and by 0.7 at most. In a change of those from one species or surface to another it missed by 0.29 eV, or 23% of the changes' mean size. That met our own marks. It had no case like this one, with such a species on this sort of substrate, so these values' errors may be larger. The scale of Ni is set in a metallic crystal, and carries over to other materials less well. On such scales r²SCAN's binding energies of gases were off from measurements by -0.1 to +0.1 eV for Sn, -1.2 to -0.3 eV for Ti, -1.1 to -0.3 eV for Cr, +0.3 to +0.4 eV for Fe and +0.2 to +0.9 eV for Co (at most 0.3%), and no other element was tested. A distance between such a line and another element's has that error too, and shifts between like compounds should be surer. On the molecules by which we chose the PAW files, r²SCAN's shifts differed on average from those of all-electron PySCF, whose whole core relaxes, by 0.18 eV for Si (7%; 6 molecules; 0.11 eV in the final-state part alone), 0.09 eV for Cl (3%; 7 molecules; 0.03 eV in the final-state part alone) and 0.08 eV for Ni (8%; 3 molecules; 0.23 eV in the final-state part alone). In tests on Al, Cu or Ru, a line moved by 0.02 eV on average and 0.07 at most with the holes twice as far apart, at the same coverage (6 holes, in PBEsol); by 0.01 eV on average and 0.02 at most with a finer k-mesh (6 holes, in PBEsol); by 0.04 eV on average and 0.14 at most with a cutoff of 600 eV and exact projectors (6 holes, in r²SCAN). At the top of a tall species the holes' distance moved one by 0.11 eV. No thicker slab of a metal was tested. No shift of a surface species from a free molecule was checked against measurements, and such a one also has the error of the face's vacuum level. The lines are for this coverage, and include the field of the species in the other cells. In three PBEsol tests outside metals, a quarter of the coverage moved a line by 0.14 to 0.37 eV, or 14 to 27% of the species' change to the vacuum level. A line also depends on its structure: bonds 0.02 Å shorter moved one molecule's Hf 4f by 0.22 eV.", "substrate": {"about": "Its own lines are of a hole in a supercell of 96 atoms of the bulk crystal, at the slab's calculated lattice. The scales' crystals have lattices of their own, so even a pure metal's line can differ a little from the one that sets its scale.", "binding_energy_eV": {"Ni 2p3/2": {"r²SCAN": 853.74, "RPBE": 853.68, "PBEsol": 853.66}, "Si 2p3/2": {"r²SCAN": 99.57, "RPBE": 99.68, "PBEsol": 99.77}}, "clean_face's_work_function_eV": {"r²SCAN": 4.72, "RPBE": 4.54, "PBEsol": 4.73}, "work_function_with_the_species_in_r²SCAN_eV": 4.98}, "lines": [{"line": "Si 2p3/2", "atom": "Si1", "which_is": "Si in SiCl4, bonded to 4 Cl, and to Si of the surface", "atoms_like_it_with_itself": 1, "bond_lengths_ang": {"Cl": [2.05, 2.23, 2.35, 2.38], "surface Si": [2.4]}, "height_over_the_clean_face's_outermost_heavy_atom_ang": 2.1, "binding_energy_eV": {"r²SCAN": 101.96, "RPBE": 101.83, "PBEsol": 101.85}, "shifts": [{"from": "the substrate's own line", "eV": {"r²SCAN": 2.39, "RPBE": 2.16, "PBEsol": 2.09}, "initial-state_part_in_r²SCAN_eV": 1.96, "final-state_part_in_r²SCAN_eV": 0.43}, {"from": "free SiCl4's Si bonded to 4 Cl", "eV": {"r²SCAN": -3.52, "RPBE": -3.54, "PBEsol": -3.4}, "initial-state_part_in_r²SCAN_eV": -0.55, "final-state_part_in_r²SCAN_eV": -2.97}], "in_r²SCAN": {"bader_charge_without_and_with_the_hole_e": [1.7, 1.0], "species'_gain_of_bader_electrons_with_the_hole": 0.94, "correction_for_the_hole's_images_already_included_eV": -0.01}}, {"line": "Cl 2p3/2", "atom": "Cl2", "which_is": "Cl in SiCl4, bonded to Si, and to Ni of the surface", "atoms_like_it_with_itself": 2, "bond_lengths_ang": {"Si": [2.38], "surface Ni": [2.34]}, "height_over_the_clean_face's_outermost_heavy_atom_ang": 2.1, "binding_energy_eV": {"r²SCAN": 198.44, "RPBE": 198.46, "PBEsol": 198.5}, "shifts": [{"from": "free SiCl4's Cl bonded to Si", "eV": {"r²SCAN": -3.56, "RPBE": -3.61, "PBEsol": -3.46}, "initial-state_part_in_r²SCAN_eV": -0.62, "final-state_part_in_r²SCAN_eV": -2.94}], "in_r²SCAN": {"bader_charge_without_and_with_the_hole_e": [-0.65, -0.06], "species'_gain_of_bader_electrons_with_the_hole": 0.55, "correction_for_the_hole's_images_already_included_eV": -0.02}}, {"line": "Cl 2p3/2", "atom": "Cl3", "which_is": "Cl in SiCl4, bonded to Si, and to Si of the surface", "atoms_like_it_with_itself": 1, "bond_lengths_ang": {"Si": [2.23], "surface Si": [2.36]}, "height_over_the_clean_face's_outermost_heavy_atom_ang": 2.1, "binding_energy_eV": {"r²SCAN": 199.71, "RPBE": 199.64, "PBEsol": 199.65}, "shifts": [{"from": "free SiCl4's Cl bonded to Si", "eV": {"r²SCAN": -2.29, "RPBE": -2.43, "PBEsol": -2.31}, "initial-state_part_in_r²SCAN_eV": 0.68, "final-state_part_in_r²SCAN_eV": -2.97}], "in_r²SCAN": {"bader_charge_without_and_with_the_hole_e": [-0.73, -0.11], "species'_gain_of_bader_electrons_with_the_hole": 0.54, "correction_for_the_hole's_images_already_included_eV": -0.01}}, {"line": "Cl 2p3/2", "atom": "Cl4", "which_is": "Cl in SiCl4, bonded to Si", "atoms_like_it_with_itself": 1, "bond_lengths_ang": {"Si": [2.05]}, "height_over_the_clean_face's_outermost_heavy_atom_ang": 4.0, "doubt": "The hole draws much of an electron from the slab, although it lies over 4 Å above the surface. That state may be weak in a spectrum, whose main line would then lie higher.", "binding_energy_eV": {"r²SCAN": 199.56, "RPBE": 199.51, "PBEsol": 199.5}, "shifts": [{"from": "free SiCl4's Cl bonded to Si", "eV": {"r²SCAN": -2.44, "RPBE": -2.55, "PBEsol": -2.47}, "initial-state_part_in_r²SCAN_eV": -0.33, "final-state_part_in_r²SCAN_eV": -2.11}], "in_r²SCAN": {"bader_charge_without_and_with_the_hole_e": [-0.72, -0.04], "species'_gain_of_bader_electrons_with_the_hole": 0.62, "correction_for_the_hole's_images_already_included_eV": -0.12}}, {"line": "Ni 2p3/2", "atom": "Ni5", "which_is": "surface Ni bonded to 4 Si, and to Cl of the species", "atoms_like_it_with_itself": 2, "bond_lengths_ang": {"Si": [2.25, 2.25, 2.32, 2.37], "species Cl": [2.34]}, "height_over_the_clean_face's_outermost_heavy_atom_ang": 0.2, "binding_energy_eV": {"r²SCAN": 852.86, "RPBE": 852.83, "PBEsol": 852.84}, "shifts": [{"from": "the substrate's own line", "eV": {"r²SCAN": -0.88, "RPBE": -0.85, "PBEsol": -0.83}, "initial-state_part_in_r²SCAN_eV": -0.82, "final-state_part_in_r²SCAN_eV": -0.06}], "in_r²SCAN": {"bader_charge_without_and_with_the_hole_e": [-0.31, 0.05], "range_of_the_like_atoms'_initial-state_shifts_from_this_one_eV": [0.0, 0.06], "correction_for_the_hole's_images_already_included_eV": 0.0}}, {"line": "Si 2p3/2", "atom": "Si6", "which_is": "surface Si bonded to 4 Ni and Si, and to Si of the species", "atoms_like_it_with_itself": 1, "bond_lengths_ang": {"Ni": [2.28, 2.38, 2.39, 2.45], "Si": [2.49], "species Si": [2.4]}, "height_over_the_clean_face's_outermost_heavy_atom_ang": 0.1, "binding_energy_eV": {"r²SCAN": 99.27, "RPBE": 99.37, "PBEsol": 99.49}, "shifts": [{"from": "the substrate's own line", "eV": {"r²SCAN": -0.3, "RPBE": -0.3, "PBEsol": -0.27}, "initial-state_part_in_r²SCAN_eV": -0.31, "final-state_part_in_r²SCAN_eV": 0.01}], "in_r²SCAN": {"bader_charge_without_and_with_the_hole_e": [0.44, -0.6], "correction_for_the_hole's_images_already_included_eV": 0.0}}, {"line": "Si 2p3/2", "atom": "Si7", "which_is": "surface Si bonded to 4 Ni and Si, and to Cl of the species", "atoms_like_it_with_itself": 1, "bond_lengths_ang": {"Ni": [2.25, 2.34, 2.36, 2.39], "Si": [2.41], "species Cl": [2.36]}, "height_over_the_clean_face's_outermost_heavy_atom_ang": -0.1, "binding_energy_eV": {"r²SCAN": 99.93, "RPBE": 99.99, "PBEsol": 100.1}, "shifts": [{"from": "the substrate's own line", "eV": {"r²SCAN": 0.36, "RPBE": 0.31, "PBEsol": 0.33}, "initial-state_part_in_r²SCAN_eV": 0.34, "final-state_part_in_r²SCAN_eV": 0.02}], "in_r²SCAN": {"bader_charge_without_and_with_the_hole_e": [0.58, -0.18], "correction_for_the_hole's_images_already_included_eV": 0.0}}], "agreement_of_the_functionals": {"shifts_whose_sign_they_agree_on": 8, "shifts_whose_sign_they_disagree_on": 0, "their_mean_span": "0.12 eV, or 6% of the shifts' mean size"}, "clean_face's_top_atoms'_binding_energies_in_r²SCAN_eV": ["Si bonded to 4 Ni and Si, 0.0 Å deep: 98.99", "Ni bonded to 4 Si, 0.0 Å deep: 852.90", "Si bonded to 5 Ni, 0.0 Å deep: 99.49", "Ni bonded to 5 Si, 0.1 Å deep: 852.82", "Ni bonded to 6 Si, 1.4 Å deep: 853.49", "Si bonded to 6 Ni and Si, 1.7 Å deep: 99.35", "Ni bonded to 6 Si, 2.0 Å deep: 853.55"], "structure": {"about": "In Å, with z along the outward normal. The atoms with lines are numbered, and the rest of the species and the slab's nearest atoms follow.", "cell_ang": [[10.179, 0.0, 0.0], [0.0, 11.095, 0.0], [0.0, 0.0, 21.0]], "atoms": ["Si1 0.00 0.00 0.00", "Cl2 -0.97 -2.17 -0.04", "Cl3 1.94 -1.09 -0.04", "Cl4 -0.68 0.28 1.91", "Ni5 2.25 2.38 -1.96", "Si6 -1.02 0.79 -2.02", "Si7 1.49 -1.90 -2.21", "Cl 1.33 1.93 0.14", "Si 3.23 3.29 -3.77", "Ni -0.27 -3.29 -1.98", "Si 3.97 0.97 -2.26", "Ni -2.72 2.31 -2.11", "Si 0.82 1.47 -3.55", "Ni 2.37 -4.07 -2.28", "Ni -0.08 -0.77 -3.56", "Si 1.56 4.63 -2.23", "Ni -2.62 -0.22 -3.45", "Ni 2.43 -0.20 -3.59", "Si 3.42 -2.42 -3.57", "Ni -0.23 3.11 -2.23", "Ni 4.93 3.08 -2.28", "Si 0.69 -4.24 -3.78", "Si -1.79 3.28 -3.84", "Si 1.49 -1.31 -5.36", "Si -1.04 0.34 -5.34", "Si -3.62 -1.87 -2.16", "Ni -2.75 -4.06 -2.27", "Ni 2.36 1.85 -5.38", "Si -1.67 -2.43 -3.57", "Si -4.19 1.44 -3.55"]}, "run_times": ["the ground state of a slab in VASP, in PBEsol and then RPBE and then r²SCAN (85 atoms): 2,092 s on 16 vCPUs (AMD EPYC).", "a core hole of a slab in VASP, in PBEsol and then RPBE and then r²SCAN, 7 runs (85 atoms): 1,276 to 3,343 s each on 16 vCPUs (AMD EPYC, Intel Xeon)."]}